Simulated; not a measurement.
{"formula": "Ag2Co3(P2O7)2", "space_group": "P-1", "property": "orbital make-up of the electronic states", "method": {"name": "r²SCAN+U (U = 2.3 eV on Co), with Löwdin's projections of the states", "program": "our DFT code", "known_error": "In our tests on eleven compounds of Cr to Ni, VASP's U, which acts on other orbitals than our DFT code's, gave the d states 1 to 9 points more of the valence edge, in one made the lowest empty state another band's, and moved the d states' centre up by up to 0.4 eV and the anion's p down by up to 0.6 in the five where those were compared, while another choice of orbitals often changes a share by 10 to 60% of itself."}, "notes": ["Our DFT code projects the states on free atoms' orbitals, made orthogonal by Löwdin's method, and our own script averages over energy, so counts and shares are approximate.", "A shell's centre is the mean energy of the middle 80% of its filled states, over all its element's atoms, and its marks are the means around their 10% and 90% points. Its count includes its share of the bonds, so a formally empty shell has one too.", "What a shell has below the lowest energy that is counted, as in the 2s bands of N, O and F, is left out, so its count can be short.", "Energies are from the valence-band top, and states are counted down to −12 eV. A shell may have gaps between its marks, so its centre is a mean and needn't be a level. Weight in a distant band can pull a mark far out, and the centre too.", "The U lowers the filled states of the shell that it acts on and raises the empty ones, so these figures depend on its size.", "The shares of the highest filled and the lowest empty state are means over any states that are degenerate with them. Those within 0.3 eV can differ, since a flatter band nearby can outweigh that state.", "The remaining notes are on the crystal's structure and ground state.", "In our tests on oxides, the gap in r²SCAN with a U missed measured ones by 0.5 eV on average, and was about as often too wide as too narrow.", "r²SCAN+U can choose the wrong magnetic order, or give one to a crystal that really has none."], "caution": "Some of these results are doubtful; see the notes after them.", "values": {"filled_shells": {"Ag 4d": {"electrons_per_atom": 9.9, "centre_eV": -1.39, "lower_mark_eV": -3.1, "upper_mark_eV": -0.4}, "Co 3d": {"electrons_per_atom": 7.2, "centre_eV": -2.57, "lower_mark_eV": -5.5, "upper_mark_eV": -0.5}, "P 3p": {"electrons_per_atom": 1.1, "centre_eV": -6.26, "lower_mark_eV": -9.8, "upper_mark_eV": -2.9}, "O 2p": {"electrons_per_atom": 5.1, "centre_eV": -3.97, "lower_mark_eV": -7.6, "upper_mark_eV": -1.1}}, "shares_within_0.3_eV_of_the_valence_band_top_percent": {"Ag 4d": 42, "O 2p": 37, "Co 3d": 20, "the rest": 1}, "shares_within_0.3_eV_of_the_conduction_band_bottom_percent": {"O 2p": 10, "Ag 4d": 1, "Co 3d": 1, "the rest": 88}, "shares_of_the_highest_filled_state_percent": {"O 2p": 38, "Co 3d": 37, "Ag 4d": 24, "the rest": 1}, "shares_of_the_lowest_empty_state_percent": {"O 2p": 8, "Ag 4d": 2, "Co 3d": 1, "the rest": 90}}, "structure": {"cell": {"a": 5.326, "b": 6.421, "c": 16.422, "alpha": 81.02, "beta": 81.14, "gamma": 72.78}, "sites": [["Ag", "2i", 0.1067, 0.2689, 0.4767], ["Ag", "2i", 0.4052, 0.7309, 0.6315], ["Co", "2i", 0.0263, 0.6393, 0.3011], ["Co", "2i", 0.2015, 0.2824, 0.0872], ["Co", "2i", 0.2336, 0.9581, 0.841], ["P", "2i", 0.1791, 0.1031, 0.2793], ["P", "2i", 0.2932, 0.7818, 0.0418], ["P", "2i", 0.3622, 0.4261, 0.8248], ["P", "2i", 0.4217, 0.761, 0.4138], ["O", "2i", 0.0175, 0.0239, 0.727], ["O", "2i", 0.0397, 0.3073, 0.3226], ["O", "2i", 0.1192, 0.9855, 0.0809], ["O", "2i", 0.1588, 0.6029, 0.0499], ["O", "2i", 0.1742, 0.6494, 0.8438], ["O", "2i", 0.2134, 0.2849, 0.7959], ["O", "2i", 0.2816, 0.3463, 0.593], ["O", "2i", 0.2605, 0.613, 0.3977], ["O", "2i", 0.3066, 0.8678, 0.4927], ["O", "2i", 0.351, 0.1411, 0.1988], ["O", "2i", 0.3957, 0.5519, 0.2317], ["O", "2i", 0.3957, 0.9577, 0.3383], ["O", "2i", 0.4098, 0.8417, 0.9531], ["O", "2i", 0.4427, 0.3009, 0.9131]], "relaxed_in": "r²SCAN+U (U = 2.3 eV on Co)", "starting_structure": "a measured one from the Crystallography Open Database"}, "ground_state": {"method": "r²SCAN+U", "program": "our DFT code", "energy_above_hull_meV_per_atom": 0, "magnetic_order": "antiferromagnetic", "kind_of_order_is_decided_in_this_method": false}, "notes_on_the_results": {"notes": ["The rest of the states lies in shells that aren't named, such as most elements' outer s, or in no orbital, as between the atoms. At the conduction-band bottom it is so large that the named shells are a poor description. Most metals' empty p shells aren't projected on, so their neighbours' counts and shares take in part of that weight.", "The remaining notes are on the crystal's structure and ground state.", "The magnetic order is undecided, since the lowest states are too close to rank with confidence.", "The electrons with a U may settle in several states, and this is the lowest that a search found in this cell."]}, "run_times": {"this_property": ["Our DFT code, r²SCAN+U single point with density of states (46 atoms, 60 k-points, 396-point k-mesh for the density of states, spin-polarised): 17 min on 16 vCPUs (AMD EPYC)."]}}